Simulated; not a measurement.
{"formula": "CrRuAs2", "space_group": "Pmn2_1", "property": "plasma frequency and Fermi velocity", "method": {"name": "r²SCAN", "program": "The DFT code and BoltzTraP2 26.3.1", "known_error": "In our tests on 28 metals, its plasma frequencies missed the measured ones by 13% in the median and were mostly too high, most of all in the magnets Fe and FeSn, at 1.7 and 2.6 times the measured."}, "notes": ["BoltzTraP2 interpolated the bands from 275 irreducible k-points. The sums over the Fermi surface are at 300 K, without spin–orbit coupling. The plasma frequency is Drude's, unscreened. All electrons are taken to have one mean free path λ, which isn't calculated. Correlations that make electrons heavier are left out.", "These are the figures of the magnetic order that is given, and can change much with that order.", "The remaining notes are on the crystal's structure and ground state.", "r²SCAN puts the magnetic metals Cr, Fe and Co too low in energy beside many of their compounds, so one that has been made can seem unstable, most of all where that element is among its competing phases.", "r²SCAN can give a metal moments that are too large, or that the real one lacks, and can choose the wrong order."], "values": {"plasma_frequency_eV": 2.85, "rms_fermi_velocity_1e5_m_per_s": 3.63, "resistivity_times_mean_free_path_1e-16_ohm_m2": 23.2, "lowest_plasma_frequency_eV": 2.33, "highest_plasma_frequency_eV": 3.43, "resistivity_times_mean_free_path_along_best_axis_1e-16_ohm_m2": 16.0, "resistivity_times_mean_free_path_along_worst_axis_1e-16_ohm_m2": 34.8, "spin_polarisation_of_current_percent": 4}, "structure": {"cell": {"a": 3.615, "b": 5.579, "c": 6.176}, "sites": [["Cr", "2a", 0, 0.244, 0], ["Ru", "2a", 0, 0.7493, 0.0954], ["As", "2a", 0, 0.0602, 0.3801], ["As", "2a", 0, 0.5474, 0.7142]], "relaxed_in": "r²SCAN", "starting_structure": "a calculated one from the Open Quantum Materials Database"}, "ground_state": {"method": "r²SCAN", "program": "dft", "energy_above_hull_meV_per_atom": 29, "magnetic_order": "ferromagnetic"}, "notes_on_the_results": {"notes": ["The plasma frequency is 3.43 eV along a, 2.69 along c and 2.33 along b, with a root mean square of 2.85.", "The resistivity times λ is 16.0 × 10⁻¹⁶ Ω m² along a, 26.1 along c and 34.8 along b, with a harmonic mean of 23.2.", "The mean plasma frequency is 2.06 eV for the majority spin and 1.98 eV for the minority spin, which add in squares. In these sums the two spins have 0.15 and 0.22 states per eV and atom, with root-mean-square velocities of 4.08 and 3.28 × 10⁵ m/s. With one relaxation time, the current's spin polarisation is 4%, in favour of the majority spin."]}, "run_times": {"this_property": ["r²SCAN single point with band energies, 3 runs (8 atoms, 672 k-points, spin-polarised): from 24 s (bands at 117 k-points) to 39 s (bands at 320 k-points) on 16 vCPUs (AMD EPYC), summing to 98 s.", "BoltzTraP2, band interpolation and Boltzmann transport, 2 runs (8 atoms): 4 s (7 bands, 117 irreducible k-points) and 4 s (8 bands, 275 irreducible k-points) on 4 vCPUs (Intel Xeon).", "Together these used 27 vCPU-minutes."]}}